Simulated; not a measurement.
{"formula": "Cs2NaRuF6", "space_group": "Fm-3m", "property": "altermagnetism and spin splitting", "method": {"name": "r²SCAN", "program": "dft", "known_error": "Its classing of a given order agreed with a second analysis for all 137 antiferromagnets in our tests, so it is as sure as the calculated order and structure."}, "notes": ["These values belong to the calculated collinear order, which may well not be the real one, and another order would have others.", "The remaining notes are on the crystal's structure and ground state.", "r²SCAN can choose the wrong magnetic order, or give one to a crystal that really has none."], "caution": "The crystal's structure or ground state is in some doubt; see the notes after the results.", "values": {"is_altermagnet": false, "largest_spin_moment_within_a_sphere_μB": 0.64}, "structure": {"cell": {"a": 8.752}, "sites": [["Cs", "8c", 0.25, 0.25, 0.25], ["Na", "4a", 0, 0, 0], ["Ru", "4b", 0.5, 0.5, 0.5], ["F", "24e", 0.2693, 0, 0]], "relaxed_in": "r²SCAN", "starting_structure": "a calculated one from the Materials Project"}, "ground_state": {"method": "r²SCAN", "program": "dft", "energy_above_hull_meV_per_atom": 0, "magnetic_order": "antiferromagnetic", "kind_of_order_is_decided_in_this_method": false}, "notes_on_the_results": {"notes": ["In the calculated order, spins are opposed in 2/3 of the Ru–Ru pairs at 6.19 Å and in none at 8.75 Å. The real crystal's pattern can be another.", "It isn't an altermagnet, since a translation takes one spin's atoms to the other's, which makes the two spins' bands the same at every k-point. None of the orders that were searched is one.", "The remaining notes are on the crystal's structure and ground state.", "The magnetic order is undecided, since the lowest states are too close to rank with confidence.", "The gap depends on the order: in r²SCAN and on the same k-points, another state, with a net moment of 1.0 μB per formula unit, has a gap that is 0.07 eV narrower.", "A distortion to a lower symmetry strains the crystal by up to 0.9% and shifts atoms by up to 0.03 Å, which is averaged out in the structure that is given.", "Without a U, the gap in r²SCAN of a compound with moments on an open d shell can be several times too narrow.", "The ground state leaves out spin–orbit coupling, which is strong on Ru, and can change or remove the moments, and with them the order and any gap."]}}